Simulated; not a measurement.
{"property": "binding of a point defect to a dislocation", "host": "BP", "host_structure": "zinc-blende", "dislocation": "30° Shockley partial", "burgers_vector": "1/6⟨112⟩, 1.85 Å long", "line": "⟨110⟩", "glide_plane": "{111}", "core": "P core", "form": "glide set, with its core atoms paired along the line", "defect": "P vacancy", "series": ["Substitutes for P, and its vacancy, at the 30° Shockley partial (P core) in BP, by defect", "P vacancy at the dislocations of BP, by dislocation"], "definition": "The defect's energy in the perfect crystal less that at its best place found at the core, each over the same cell without it, so that a positive value means attraction. The defect is defined by the atoms added and removed, and may take any shape. The main value has the Fermi level at the middle of each method's own gap, and on each side the charge that HSE06 makes stable there, among those found. The cores' own bands keep their filling.", "cell": "A periodic cell of 576 atoms, 12.8 Å long along the line, has two straight dislocations of opposite sign, joined by a ribbon of intrinsic stacking fault. Each lies 15 Å from the nearest other, and the cell was strained to cancel its mean stress, except along the line. The two cores are chemically unlike, and can carry opposite charges, which shifts each one's electrostatic potential. One dislocation takes the defect.", "method": "Plane-wave PAW DFT in our DFT code, at 0 K, with no vibrations or spin–orbit coupling. Every run has a cutoff of 330 eV (the middle of its fade, and below the program's default for many elements) and Gaussian smearing of 0.01 eV. r²SCAN relaxed the structures, at its own lattice. The values in HSE06 and a dielectric-dependent r²SCAN hybrid (11.4% exact exchange, which is 1/ε∞ in r²SCAN) are single points on those. Each supercell's energy follows our DFT code's search for lower electronic states, magnetic ones included. The reference is a perfect supercell of 576 atoms with the same length along the line. Forces are under 0.02 eV/Å, at the k-point (¼, ¼, ¼). Charged cells have Kumagai and Oba's correction, with r²SCAN's static permittivity (a mean of 8.8), and the two cells are aligned by the potential at the atoms farthest from the cores. A charge counts only where our own test finds its carriers bound to the defect, and not spread through the cell or along a core. A carrier that only a hybrid's own relaxation would trap is missed.", "search": "At the core the learned potential PET-MAD made 62 relaxations, from unlike sites and from random leaps. At each charge of the main search another learned potential relaxed 42 starts. In 140 more in all, a neighbour had filled the vacancy. DFT relaxed 31 structures: the lowest of those and some sites picked for their strain or bonding, and at other charges its own lowest and some with a bond opened, and some for their likeness to the crystal's best. The perfect crystal was searched likewise, with 11 in DFT.", "known_errors": "This kind of calculation missed its small check against measurements. In Si, r²SCAN binds neutral O 44% and neutral B 90% more strongly than measured, and neutral Au 53% more weakly, though measurements average over sites. A weaker check of sites, mostly against images of nitride alloys, passed with 9 of 10: in eight cases in GaN, AlN and diamond (four from one experiment) r²SCAN puts the solute on the observed side of the core, as its size alone would, and in GaN it picks the dislocation that gathers more Al, but not the one that gathers more Mg. Binding energies in other hosts, and the charge levels, are unchecked. In 15 repeats, a cell with 1.8 times the atoms changed r²SCAN's binding by 0.025 eV (3%) on average, and by up to 0.08 eV (20%) for a charged dopant in GaAs. In 5, a longer line changed it by 0.016 eV (1%) on average. In 29 random cases, two searches from different seeds, one twice as wide and neither with exchanges of atoms, gave main values within 0.05 eV in 25. For a vacancy and an interstitial in SiC they differed by 0.6 and 0.7 eV (19 and 66%). In 6 cases the energy at some charge differed by over 0.1 eV, so the other charges and the levels are less sure. On 67 bindings in 14 semiconductors, r²SCAN in VASP differed by 0.024 eV (2%) on average, and at most by 0.18 eV (43%), for Cu in InP. That leaves out five in which VASP ended in another spin state, and those in which it gave no value. In 58 tests of r²SCAN, PBEsol and RPBE on small cells, these settings gave forces within 0.5% of those at 600 eV with the default cores.", "doubts": ["A charged defect's binding here includes the electrostatic potential of a charged line, which depends on the distance to the other core, and in a real crystal on its screening."], "charge": {"at_the_core": -1, "in_the_perfect_crystal": -1}, "binding_energy_eV": {"r²SCAN": 1.79, "HSE06": 1.83, "dielectric-dependent r²SCAN hybrid": 1.78}, "agreement": "All find attraction. They span 0.05 eV, or 3% of their mean size.", "by_charge": {"+3": {"r²SCAN at the core": "not calculated", "r²SCAN in the perfect crystal": "leaves holes in a band"}, "+1": {"r²SCAN at the core": "4 B at 1.92–2.54 Å from the defect's middle, 0.0 μB, and metastable, as freeing carriers to a band gains 0.78 eV", "r²SCAN in the perfect crystal": "4 B at 2.12 Å from the defect's middle, 0.0 μB"}, "0": {"r²SCAN at the core": "3 B at 1.83–2.10 Å from the defect's middle, 1.0 μB", "r²SCAN in the perfect crystal": "3 P + 1 B at 1.96–2.37 Å from the defect's middle, 1.0 μB", "binding_eV": {"r²SCAN": 1.42, "HSE06": 1.57}}, "−1": {"r²SCAN at the core": "3 P + 1 B at 1.88–2.42 Å from the defect's middle, 0.0 μB", "r²SCAN in the perfect crystal": "3 P + 1 B at 1.97–2.37 Å from the defect's middle, 2.0 μB", "binding_eV": {"r²SCAN": 1.79, "HSE06": 1.83}}, "−2": {"r²SCAN at the core": "3 P + 1 B at 1.95–2.33 Å from the defect's middle, 1.0 μB", "r²SCAN in the perfect crystal": "3 P + 1 B at 1.91–2.36 Å from the defect's middle, 1.0 μB", "binding_eV": {"r²SCAN": 2.19, "HSE06": 2.3}}, "−3": {"r²SCAN at the core": "3 P + 1 B at 1.90–2.25 Å from the defect's middle, 0.0 μB, but not stable while the clean core is neutral, so the core itself may hold these carriers", "r²SCAN in the perfect crystal": "3 P + 1 B at 1.91–2.35 Å from the defect's middle, 0.0 μB, and metastable, as freeing carriers to a band gains 0.34 eV"}}, "charge_levels": {"about": "Transitions between the charges that count, in eV above the perfect crystal's valence edge, so with no shallow, hydrogen-like ones. HSE06 has only the charges that r²SCAN makes stable, or nearly so, in or near its gap, at the core or in the crystal. The core's are given only within the window in which the clean core stays neutral, as judged by the clean array's bands and by opening a bond to trap two carriers.", "r²SCAN": {"crystal's_gap": 1.42, "in_the_perfect_crystal": {"+1/−1": 0.37, "−1/−2": 1.22}, "window": [0.15, 1.15], "at_the_core": {"−1/−2": 0.82}, "binding_eV_with_the_Fermi_level_at_the_window's_ends": [1.36, 2.12]}, "HSE06": {"crystal's_gap": 1.96, "in_the_perfect_crystal": {"+1/−1": 0.69, "−1/−2": 1.54}, "window": [0.16, 1.68], "at_the_core": {"0/−1": 0.22, "−1/−2": 1.07}, "binding_eV_with_the_Fermi_level_at_the_window's_ends": [0.84, 2.3]}}, "by_place": {"about": "r²SCAN's binding at each unlike place that it relaxed, with the charge +1 there and in the perfect crystal. It leaves out 4 where the defect didn't hold that charge or the other dislocation changed, which may be lower.", "columns": ["x from the core's middle (Å)", "y", "the clean site's volume (% over the crystal's)", "nearest atoms", "binding (eV)"], "rows": [[1.4, 1.9, 3.9, "4 B at 1.92–2.54 Å from the defect's middle", 0.28], [1.4, 1.9, 4.8, "4 B at 1.88–2.54 Å from the defect's middle", 0.27], [-8.9, 7.2, 0.0, "4 B at 2.10–2.14 Å from the defect's middle", 0.01, "between the dislocations"], [2.5, -0.7, 0.6, "4 B at 2.12–2.18 Å from the defect's middle", -0.18]]}, "structures_in_r²SCAN": {"about": "Of the main states. Atoms are given in Å from the middle of the defect, with z along the line, and at the core y normal to {111}. The crystal's nearest neighbours are 1.96 Å apart.", "clean_core": {"period_ang": 6.42, "in_6.42_ang_of_line": {"rings_of_3_4_5_or_7_atoms": {"5": 3}, "atoms_without_their_four_usual_neighbours": {"P bonded to 3 B and 1 P": 2}}, "shortest_and_longest_bonds_ang": {"B–P": [1.9, 2.08], "P–P": [2.35, 2.35]}, "least_and_greatest_bond_angle_deg": [92, 123]}, "at_the_core": {"ang_from_the_core's_middle": 1.7, "side": "level with its middle", "nearest_atoms": "3 P + 1 B at 1.88–2.42 Å from the defect's middle", "moment_added_to_the_cell_muB": 0.0, "charge_correction_eV": 0.1, "shape": "An atom of the other element has filled the vacancy, which leaves an antisite and a vacancy of that element.", "atoms": ["P -0.93 -0.50 1.55", "P -1.01 -0.76 -1.54", "P 0.16 1.92 0.54", "B 1.93 -1.05 -1.02", "B -0.75 2.55 -1.16", "B 1.61 -2.61 -0.39", "B -0.08 -0.04 -3.10", "B -1.05 -2.55 1.43", "B -2.80 -0.01 -1.49", "B -2.78 0.06 1.68", "B -0.12 0.06 3.27", "B 3.22 -0.06 -0.61", "P -0.19 -3.30 -0.21", "B 2.09 2.54 0.71", "P 0.17 1.92 -2.79", "B -1.14 -2.69 -1.77", "B -0.77 2.71 2.02"]}, "in_the_perfect_crystal": {"nearest_atoms": "3 P + 1 B at 1.97–2.37 Å from the defect's middle", "moment_added_to_the_cell_muB": 2.0, "charge_correction_eV": 0.1, "shape": "An atom of the other element has filled the vacancy, which leaves an antisite and a vacancy of that element.", "atoms": ["P -1.85 -0.66 0.00", "P 0.92 -0.66 -1.60", "P 0.92 -0.66 1.60", "B 0.00 2.37 0.00", "B 1.73 2.59 0.00", "B -0.86 2.59 -1.50", "B -0.86 2.59 1.50", "B 2.76 0.00 -1.60", "B 2.76 0.00 1.60", "B -2.76 0.00 -1.60", "B -2.76 0.00 1.60", "B 0.00 0.00 -3.19", "B 0.00 0.00 3.19", "B 0.92 -2.62 -1.60", "B 0.92 -2.62 1.60", "B -1.85 -2.62 0.00"]}}, "run_times": ["r²SCAN relaxation of the host alone in the dipole's cell, with a search for lower electronic states, in our DFT code (576 atoms): 23 s on one H100.", "a search of a defect's sites and shapes, with the learned potential PET-MAD, 2 runs (576 atoms): 330 to 486 s each on 16 vCPUs (AMD EPYC 9755).", "r²SCAN relaxation of the defect in the dipole's cell, with a search for lower electronic states, in our DFT code, 31 runs (575 atoms): 23 to 104 s each on one H100.", "relaxations with a learned potential, and not DFT, 22 runs (575 atoms): 3 to 11 s each on one shared H100.", "HSE06 single point of the defect in the dipole's cell, with a search for lower electronic states, in our DFT code, 5 runs (575 atoms): 32 to 40 s each on one H100.", "HSE06 single point of the host alone in the dipole's cell, with a search for lower electronic states, in our DFT code (576 atoms): 33 s on one H100.", "r²SCAN relaxation of carriers that the clean core traps, in the dipole's cell, with a search for lower electronic states, in our DFT code, 2 runs (576 atoms): 20 to 26 s each on one H100.", "HSE06 single point of carriers that the clean core traps, in the dipole's cell, with a search for lower electronic states, in our DFT code (576 atoms): 36 s on one H100.", "dielectric-dependent r²SCAN hybrid single point of the defect in the dipole's cell, with a search for lower electronic states, in our DFT code (575 atoms): 56 s on one H100.", "dielectric-dependent r²SCAN hybrid single point of the host alone in the dipole's cell, with a search for lower electronic states, in our DFT code (576 atoms): 44 s on one H100.", "r²SCAN relaxation of the host alone in the perfect supercell, with a search for lower electronic states, in our DFT code (576 atoms): 20 s on one H100.", "r²SCAN relaxation of the defect in the perfect supercell, with a search for lower electronic states, in our DFT code, 11 runs (575 atoms): 21 to 147 s each on one H100.", "HSE06 single point of the defect in the perfect supercell, with a search for lower electronic states, in our DFT code, 5 runs (575 atoms): 32 to 69 s each on one H100.", "HSE06 single point of the host alone in the perfect supercell, with a search for lower electronic states, in our DFT code (576 atoms): 32 s on one H100.", "dielectric-dependent r²SCAN hybrid single point of the defect in the perfect supercell, with a search for lower electronic states, in our DFT code (575 atoms): 102 s on one H100.", "dielectric-dependent r²SCAN hybrid single point of the host alone in the perfect supercell, with a search for lower electronic states, in our DFT code (576 atoms): 41 s on one H100."]}